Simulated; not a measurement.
{"formula": "RbMgCl3", "space_group": "P6_3/mmc", "property": "surface energy and band edges", "of": {"face": "(1 0 -1 0)", "termination": "half a plane of Rb2Cl2, with 2 Cl at 1.05 Å beneath it as cut"}, "method": {"name": "r²SCAN+rVV10 on a slab, with HSE06 for the band edges that are marked so", "program": "dft", "known_error": "In our tests on ten faces, ionisation energies were on average 0.4 eV off in HSE06 and 0.8 in r²SCAN, and up to 1.1 and 1.7 too low (MgO), and seven faces' affinities 0.3 and 0.4 eV off on average, and up to 0.9 and 1.2; the surface energy is untested."}, "notes": ["The band edges are the crystal's own, and leave out the face's states in the gap.", "The cut leaves half of one plane on each side, and a face that ends in a whole plane can have very different values.", "The cut breaks 19.3 Rb–Cl (3.52 to 3.62 Å) and 2.4 Mg–Cl (2.46 Å) bonds per nm², for the two new faces together.", "The slab is bare and stoichiometric. A learned potential (PET-OMat) chose its cut and starting positions, from which r²SCAN+rVV10 relaxed it, with its middle held. A reconstruction may have been missed.", "The remaining notes are on the crystal's structure and ground state.", "The gap of a halide in r²SCAN+rVV10 is typically 25 to 35% too narrow, by our tests."], "caution": "Some of these results are doubtful; see the notes after them.", "values": {"surface_energy_J_per_m2": 0.3, "ionisation_energy_eV": 6.82, "electron_affinity_eV": 1.0, "ionisation_energy_hse06_eV": 7.41, "electron_affinity_hse06_eV": 0.96, "gap_at_face_eV": 5.64, "empty_surface_states_below_conduction_bottom_eV": 0.18, "tensile_surface_stress_averaged_over_directions_N_per_m": 0.1, "outer_atoms_move_out_from_slab_middle_A": {"Rb": -0.3, "Cl": -0.07}}, "structure": {"cell": {"a": 7.036, "c": 11.773}, "sites": [["Rb", "2a", 0, 0, 0], ["Rb", "2c", "1/3", "2/3", 0.25], ["Mg", "4f", "1/3", "2/3", 0.6184], ["Cl", "6g", 0.5, 0, 0], ["Cl", "6h", 0.8274, 0.6548, 0.25]], "relaxed_in": "r²SCAN+rVV10", "starting_structure": "a calculated one from the Materials Project", "slab": {"atoms": 60, "thickness_A": 18.3, "surface_cell": {"a": 7.04, "b": 11.77, "gamma": 90.0}}}, "ground_state": {"method": "r²SCAN+rVV10", "program": "dft", "energy_above_hull_meV_per_atom": 0, "magnetic_order": "none"}, "notes_on_the_results": {"notes": ["The lowest of the face's empty states lies only 1.18 eV under the vacuum level, and so may reach well outside the face.", "Another cut of this face gives 0.32 J/m², as the mean of its two sides."]}, "run_times": {"this_property": ["The learned potential PET-OMat, first guess at the structure, which DFT may not use (20 atoms): 14 s on 4 vCPUs (Intel Xeon).", "The learned potential PET-OMat, screening and relaxations of candidate slabs, 4 runs: from 1.8 min (at most 128 atoms, 1 face) to 9.1 min (at most 128 atoms, 13 faces) on 16 vCPUs (AMD EPYC), summing to 20 min.", "r²SCAN+rVV10 single point, 11 runs (cell with vacuum): from 23 s (40 atoms, 2 k-points) to 1.8 min (100 atoms, 6 k-points) on 16 vCPUs (Intel Xeon), summing to 7.9 min.", "r²SCAN+rVV10 single point, 11 runs: from 12 s (20 atoms, 30 k-points) to 1.8 min (40 atoms, 6 k-points, cell with vacuum) on 4 vCPUs, summing to 7.9 min.", "r²SCAN+rVV10 relaxation in a fixed cell, 3 runs (cell with vacuum): from 54 s (40 atoms, 6 k-points, 4 steps) to 68 s (60 atoms, 3 k-points, 5 steps) on 4 vCPUs, summing to 3.1 min.", "r²SCAN+rVV10 relaxation in a fixed cell, 7 runs (cell with vacuum): from 27 s (60 atoms, 6 k-points, 5 steps) to 89 s (100 atoms, 3 k-points, 6 steps) on 16 vCPUs, summing to 6.8 min.", "r²SCAN+rVV10 single point with band energies, 5 runs (cell with vacuum): from 70 s (60 atoms, 6 k-points, bands at 14 k-points) to 5.4 min (100 atoms, 6 k-points, bands at 14 k-points) on 16 vCPUs (Intel Xeon), summing to 13 min.", "r²SCAN+rVV10 single point with band energies (20 atoms, 18 k-points, bands at 1 k-point): 7 s on 4 vCPUs (AMD EPYC).", "HSE06 single point, 6 runs: from 19 s (20 atoms, 18 k-points) to 3.0 min (40 atoms, 4 k-points, cell with vacuum) on 16 vCPUs (Intel Xeon), summing to 9.2 min.", "Together these used 16 vCPU-hours.", "These runs were for 5 cuts of its faces together."]}}